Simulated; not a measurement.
{"formula": "InVO4", "space_group": "Cmcm", "property": "Seebeck coefficient against doping and temperature", "of": {"carriers": "electrons"}, "method": {"name": "Boltzmann equation at a constant relaxation time, on r²SCAN's bands with spin–orbit coupling", "program": "The DFT code and BoltzTraP2 26.3.1", "known_error": "In our only tests with gaps over 1 eV in r²SCAN, on three oxides and TiCoSb, whose gaps reach 2.2 eV, it fell short of all 14 measured coefficients, typically by a third."}, "notes": ["BoltzTraP2 interpolated the bands from 122 k-points that symmetry leaves distinct, and misses further points near the edges by about 1 meV.", "Each mass is that of one parabolic band with as many electrons and the same conductivity or Seebeck coefficient.", "The values without an axis are for grains of all orientations side by side.", "While one sign of carrier conducts, the coefficient depends on how the relaxation time changes with energy, and not on its length. The second set of values has scattering in proportion to the density of states, which in doped crystals missed measurements by more, nearly always falling short, and sometimes had the wrong sign.", "Doping only moves the Fermi level in the static crystal's bands, which is crude at 10²¹ per cm³. Phonon drag and polarons are left out, and whether the crystal can be so doped or so heated isn't calculated.", "The remaining notes are on the crystal's structure and ground state.", "In our tests on thirteen oxides of pentavalent V, the gap in r²SCAN was from 13% narrower than the measured one to 30% wider, and more often wider."], "caution": "Some of these results are doubtful; see the notes after them.", "structure": {"cell": {"a": 5.745, "b": 8.523, "c": 6.645}, "sites": [["In", "4a", 0, 0, 0], ["V", "4c", 0, 0.3599, 0.25], ["O", "8f", 0, 0.248, 0.0458], ["O", "8g", 0.2431, 0.9752, 0.25]], "relaxed_in": "r²SCAN", "starting_structure": "a measured one from the Crystallography Open Database"}, "values": {"net_doping_per_cm3": [1e+18, 1e+19, 1e+20, 1e+21], "seebeck_coefficient_microvolt_per_K": {"300 K": [-670, -472, -276, -105], "600 K": [-763, -565, -368, -183], "900 K": [-814, -616, -418, -225]}, "seebeck_coefficient_with_scattering_by_density_of_states_microvolt_per_K": {"300 K": [-622, -424, -229, -55], "600 K": [-702, -504, -306, -118], "900 K": [-755, -557, -359, -167]}, "seebeck_coefficient_by_axis_microvolt_per_K": {"a": {"300 K": [-734, -536, -338, -163], "600 K": [-849, -651, -453, -261], "900 K": [-881, -683, -484, -285]}, "b": {"300 K": [-665, -467, -271, -98], "600 K": [-759, -561, -364, -180], "900 K": [-814, -616, -418, -227]}, "c": {"300 K": [-664, -466, -270, -96], "600 K": [-744, -546, -348, -158], "900 K": [-787, -589, -391, -196]}}, "conductivity_over_relaxation_time_1e18_per_ohm_m_s": {"300 K": [0.01, 0.1, 1.0, 8.7], "600 K": [0.0078, 0.078, 0.77, 6.9], "900 K": [0.006, 0.06, 0.6, 5.5]}, "conductivity_over_relaxation_time_by_axis_1e18_per_ohm_m_s": {"a": {"300 K": [0.0025, 0.025, 0.26, 3.3], "600 K": [0.0036, 0.036, 0.36, 4.0], "900 K": [0.004, 0.04, 0.4, 4.1]}, "b": {"300 K": [0.0072, 0.072, 0.7, 5.8], "600 K": [0.0052, 0.052, 0.52, 4.5], "900 K": [0.004, 0.04, 0.39, 3.6]}, "c": {"300 K": [0.021, 0.21, 2.1, 17], "600 K": [0.015, 0.15, 1.4, 12], "900 K": [0.01, 0.1, 0.99, 8.8]}}, "fermi_level_above_the_conduction_band_bottom_eV": {"300 K": [-0.14, -0.08, -0.02, 0.07], "600 K": [-0.34, -0.23, -0.1, 0.03], "900 K": [-0.57, -0.39, -0.21, -0.02]}, "conductivity_mass_in_electron_masses": {"300 K": [2.7, 2.7, 2.8, 3.2], "600 K": [3.6, 3.6, 3.6, 4.1], "900 K": [4.7, 4.7, 4.7, 5.1]}, "seebeck_mass_in_electron_masses": {"300 K": [3.9, 3.9, 3.9, 3.8], "600 K": [4.0, 4.0, 4.0, 4.1], "900 K": [4.0, 4.0, 4.0, 4.0]}, "highest_power_factor_over_relaxation_time_1e10_W_per_m_K2_s": {"300 K": 11, "600 K": 23, "900 K": 28}, "doping_at_that_power_factor_per_cm3": {"300 K": 5e+20, "600 K": 1e+21, "900 K": 1e+21}, "seebeck_coefficient_at_that_power_factor_microvolt_per_K": {"300 K": -155, "600 K": -183, "900 K": -225}, "gap_of_these_bands_eV": 3.6}, "ground_state": {"method": "r²SCAN", "program": "dft", "energy_above_hull_meV_per_atom": 0, "magnetic_order": "none"}, "notes_on_the_results": {"notes": ["The bands have a gap of 3.60 eV, against a gap of 3.60 eV without spin–orbit coupling.", "Within 0.3 eV of their bottom, the conduction bands have minima at the zone-boundary point k = (0, 1, 0) (one valley) and at a point near k = (0.7, 0.01, 0) (2 valleys, 0.19 eV higher). Here k is in the reciprocal axes of the conventional cell. Valleys with a barrier of under 15 meV between them count as one.", "The highest power factor is sought among the dopings of 10¹⁷ to 10²¹ per cm³ that give the coefficient the carriers' own sign, and leave the Fermi level within 0.5 eV of the gap. At 600 and 900 K it is still rising at one of those limits."]}, "run_times": {"this_property": ["r²SCAN+SOC single point with band energies, 2 runs (12 atoms, 60 k-points): 33 s (bands at 106 k-points) and 71 s (bands at 52 k-points) on 16 vCPUs.", "BoltzTraP2, band interpolation and Boltzmann transport (12 atoms, 13 bands, 122 irreducible k-points): 6 s on 4 vCPUs (Intel Xeon).", "BoltzTraP2, band interpolation and search for valleys (12 atoms, 13 bands, 122 irreducible k-points): 2 s on 4 vCPUs (Intel Xeon).", "Together these used 28 vCPU-minutes."]}}